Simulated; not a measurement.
{"formula": "Na2B4O7", "space_group": "P-1", "property": "vacancy", "of": {"defect": "O vacancy", "site": ["O", "2i", 0.1734, 0.946, 0.2129], "charge": 0}, "method": {"name": "r²SCAN supercell, relaxed in a fixed cell", "program": "dft", "known_error": "In 25 pure metals the vacancy's energy was 0.3 eV from the measured one on average and up to 1.1 eV off, and O's in twelve oxides 0.8 eV and up to 1.9; no alloy or metallic compound was checked, and of magnetic compounds only two oxides, whose O vacancies were 0.3 and 0.9 eV too high."}, "notes": ["It is in a supercell of 156 atoms that repeats every 10.1 Å.", "In the compound the chemical potential of O is at most its element's, and wherever it is lower, the vacancy costs less by as much.", "Only the neutral defect was calculated, though in a crystal with a gap a charged one may cost less.", "An element's sites are numbered in the order in which the structure lists them.", "The remaining notes are on the crystal's structure and ground state.", "The gap in r²SCAN is typically 20 to 30% too narrow, by our tests."], "structure": {"cell": {"a": 6.704, "b": 9.591, "c": 13.264, "alpha": 104.31, "beta": 91.76, "gamma": 106.2}, "sites": [["Na", "2i", 0.0397, 0.3523, 0.3849], ["Na", "2i", 0.073, 0.3222, 0.876], ["Na", "2i", 0.1728, 0.8981, 0.5289], ["Na", "2i", 0.2117, 0.908, 0.0244], ["Na", "2i", 0.3663, 0.5959, 0.1985], ["Na", "2i", 0.4317, 0.6043, 0.7022], ["B", "2i", 0.0445, 0.6193, 0.3302], ["B", "2i", 0.0794, 0.6251, 0.8293], ["B", "2i", 0.1949, 0.2508, 0.0768], ["B", "2i", 0.2008, 0.8988, 0.3024], ["B", "2i", 0.2031, 0.0982, 0.2187], ["B", "2i", 0.2624, 0.2804, 0.5974], ["B", "2i", 0.2627, 0.8994, 0.7995], ["B", "2i", 0.2678, 0.1064, 0.7223], ["B", "2i", 0.3208, 0.1691, 0.4116], ["B", "2i", 0.3699, 0.1627, 0.9144], ["B", "2i", 0.3774, 0.6798, 0.4549], ["B", "2i", 0.4198, 0.6505, 0.9263], ["O", "2i", 0.0272, 0.3179, 0.0854], ["O", "2i", 0.0624, 0.4843, 0.2572], ["O", "2i", 0.1523, 0.7472, 0.2842], ["O", "2i", 0.158, 0.1254, 0.1278], ["O", "2i", 0.1634, 0.6396, 0.4343], ["O", "2i", 0.1664, 0.3866, 0.6541], ["O", "2i", 0.1734, 0.946, 0.2129], ["O", "2i", 0.1951, 0.2322, 0.4853], ["O", "2i", 0.195, 0.1862, 0.966], ["O", "2i", 0.2089, 0.7479, 0.7814], ["O", "2i", 0.2137, 0.9522, 0.7153], ["O", "2i", 0.2197, 0.139, 0.6332], ["O", "2i", 0.2328, 0.5613, 0.8707], ["O", "2i", 0.2746, 0.0024, 0.3954], ["O", "2i", 0.2762, 0.2044, 0.3113], ["O", "2i", 0.3602, 0.2084, 0.8139], ["O", "2i", 0.3664, 0.0008, 0.8898], ["O", "2i", 0.4037, 0.361, 0.1213], ["O", "2i", 0.4286, 0.7443, 0.0242], ["O", "2i", 0.454, 0.7617, 0.5557], ["O", "2i", 0.4952, 0.3575, 0.619]], "relaxed_in": "r²SCAN", "starting_structure": "a measured one from the Crystallography Open Database"}, "values": {"formation_energy_with_its_atom_put_in_its_element_eV": 5.82, "the_same_with_no_atom_moved_eV": 7.08, "element_as": "O₂ molecules", "change_of_net_moment_muB": 0.0}, "ground_state": {"method": "r²SCAN", "program": "dft", "energy_above_hull_meV_per_atom": 0, "magnetic_order": "none"}, "notes_on_the_results": {"notes": ["Of the sites that DFT relaxed, the cheapest is O7.", "Relaxing moves the nearest atoms: 2 B by 0.18 to 0.29 Å inwards. The distances that shorten by 0.4 Å or more, to under 3.6 Å, are 1 B–B from 2.43 to 1.82 Å and 2 B–O from 3.60 to 2.97 Å.", "The crystal's gap in r²SCAN is 5.60 eV, and the vacancy leaves 2.0 electrons in it, about 0.5 eV above the valence band. Its empty levels lie down to about 0.2 eV under the conduction band.", "A learned potential (PET-OMat) gave DFT its first guesses, and looked for other minima only at other sites. From the undistorted crystal, DFT reached the same energy. Also relaxed: O9, 0.29 eV higher (its largest move is O's 0.52 Å, its shortest new contact is B–B at 1.92 Å and its highest filled level lies about 1.6 eV above the valence band); O1, 0.34 eV higher (its largest move is O's 0.55 Å, its shortest new contact is B–B at 1.92 Å and its highest filled level lies about 1.6 eV above the valence band); O6, 0.49 eV higher (its largest move is O's 0.53 Å, its shortest new contact is B–B at 1.93 Å and its highest filled level lies about 1.4 eV above the valence band); O8, 0.65 eV higher; O2 from the undistorted crystal, 0.67 eV higher; O2 from its first guess, 2.57 eV higher. Further sites were relaxed only with that potential, which can't rule out O11, O15, O20 and 12 more.", "The remaining notes are on the crystal's structure and ground state.", "Another structure of this formula, a measured one (COD 1570775) in space group P-1 too but with its atoms arranged differently, lies 7 meV per atom above the crystal."]}, "run_times": {"this_property": ["Choice of a supercell: 1 s on 16 vCPUs (Intel Xeon).", "The learned potential PET-OMat, relaxations of a supercell with a vacancy (155 atoms, 21 defect positions): 8.3 min on 16 vCPUs (Intel Xeon).", "r²SCAN relaxation in a fixed cell, 15 runs (4 k-points): from 38 s (155 atoms, 12 steps) to 1.9 min (155 atoms, 13 steps) on 16 vCPUs, summing to 17 min.", "r²SCAN single point, 37 runs: from 12 s (78 atoms, 8 k-points) to 1.7 min (155 atoms, 4 k-points, spin-polarised) on 16 vCPUs, summing to 27 min.", "Together these used 14 vCPU-hours.", "Its runs, timed or not, include those on the perfect crystal, but not any shared ones behind its element's energy."]}}